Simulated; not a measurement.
{"fragment": "Ru(cyclo[C(CHCH3)CHCHCHCHCH])(chd)", "formula": "RuC14H17", "abbreviations": {"chd": "1,3-cyclohexadiene, C6H8"}, "face": "Ru(10-11)", "about": "Part of a network of reactions for the thermal atomic layer deposition of Ru on itself. The slab was cut from the crystal at rev-vdW-DF2's lattice (a = 2.711, c = 4.276 Å), and is 6.5 Å thick, with its lowest 50% of atoms held. In rev-vdW-DF2 its surface energy is 10% above that of the lowest face that was tried, (0001). In rev-vdW-DF2's tests of this slab with Cl, CO and an adatom, a finer k-mesh than the energies' moved an energy of adsorption by up to 0.02 eV (1.0%), a wider cell (where the site was the same) by 0.008 eV (0.4%), and more held layers by 0.09 eV (4.8%), where the percentages are of those energies' mean size.", "method": "Plane-wave PAW DFT. rev-vdW-DF2 made the structures and vibrations, from starts that learned potentials proposed, and r²SCAN+rVV10, optB88-vdW and RPBE are single points on those structures. optB88-vdW is close kin to rev-vdW-DF2, so their agreement shows little, and RPBE has no dispersion, so it binds large fragments too weakly. A star marks what is adsorbed. Each fragment is alone in its cell on a clean face, where a film that grows is crowded and rough. Energies are electronic, with no zero-point energy unless they say so. The slab is Ru96, with its lowest 48 atoms held, in a cell of 1.59 nm² by 25 Å, with a dipole correction. Its k-mesh is 2×2 shifted for structures and 2×2 shifted for energies, which are extrapolated from a Gaussian smearing of 0.2 eV. Each energy had a search for lower electronic states. rev-vdW-DF2's also tested for a magnet, and the other methods have spin only where it found one. Free molecules and solids were relaxed in rev-vdW-DF2 too, in cells and meshes of their own, and each method has one cutoff for them and the slab. Atoms count as bonded within 1.22 times the sum of their covalent radii plus 0.1 Å, and hollows of different stacking aren't told apart. Wavenumbers are with the slab held still, so by the reduced mass the stretch of a bond to one of its atoms is too low, by up to about half where that atom is much the lighter.", "search": "The learned potential PET-MAD relaxed 112 starts, which were made by docking it at random sites. It then tried 96 changes to the lowest. Another learned potential relaxed 144 more starts. DFT relaxed 4 of the proposed structures.", "known_errors": ["Against 9 binding energies of H, O and small molecules on Ru, Rh and Ir, derived from measurements, the mean absolute error was 0.33 eV (29% of the mean size) in rev-vdW-DF2, 0.49 (43%) in r²SCAN+rVV10, 0.33 (29%) in optB88-vdW and 0.29 (25%) in RPBE. In rev-vdW-DF2, all of them were too strong. RPBE's error is mostly that of NH₃ and two alkanes, which it binds too weakly or not at all. In rev-vdW-DF2, 7 differences between them of over 0.2 eV (0.61 on average) were 25% off, and 100% had the right sign. So rev-vdW-DF2 missed our pass mark (0.2 eV and 25%, with differences under 50% off and 85% right in sign). Trends between faces are barely tested. No measured case had a halogen, a precursor or a large ligand, or was on Mo or a compound.", "In all 26 whole reactions that were checked against tabulated enthalpies (of metal halides, carbonyls and RuO₄), all four methods put the way from the gaseous precursor to the film too far uphill, by a mean 1.6 to 1.9 eV a molecule (47% to 57% of the mean size). Their spread doesn't show this error, and how it's shared among the steps is unknown.", "A random 75 early fragments were searched again, about three times as hard and from another seed. In rev-vdW-DF2 that found a state over 0.1 eV lower (3% of a mean formation energy) in 6 of them, by at most 0.8 eV. The larger ones among them had had about 50 to 65 starts on PET-MAD, where later ones have 112."], "first_starts_that_became_something_else_on_PET-MAD": {"Ru(cyclo[C(CHCH3)CCHCHCHCH])(chd)* + H*": 7, "Ru(cyclo[C(CHCH3)CHCHCHCHCH])(cyclo[CCHCH2CH2CHCH])* + H*": 6, "RuH(cyclo[C(CHCH3)CHCHCHCHCH])(cyclo[CCHCH2CH2CHCH])*": 3, "Ru([CH3][CH]1[C]2[CH][CH][CH][CH]1[CH]2)(chd)*": 2, "others": 11}, "formation_energy_eV": {"reaction": "Ru(solid) + 14 CH4(g) → Ru(cyclo[C(CHCH3)CHCHCHCHCH])(chd)* + 19.5 H2(g)", "rev-vdW-DF2": 9.88, "r²SCAN+rVV10": 11.06, "optB88-vdW": 10.02, "RPBE": 15.32, "range": "5.44 eV, 47% of their mean size (1.18 eV without RPBE)", "signs": "agree"}, "in_rev-vdW-DF2": {"bonded": "Ru to 4 Ru; C to 1 Ru (×6); C to 2 Ru (×2)", "bonds_to_the_slab_Å": {"Ru1–Ru(s)": [2.32, 2.57, 2.63, 2.86], "C6–Ru(s)": [2.15], "C9–Ru(s)": [2.19], "C11–Ru(s)": [2.18], "C13–Ru(s)": [2.44, 2.48], "C15–Ru(s)": [2.21], "C17–Ru(s)": [2.17], "C21–Ru(s)": [2.35, 2.43], "C23–Ru(s)": [2.17]}, "own_bonds_Å": {"Ru1–C6": 2.47, "C2–C6": 1.52, "Ru1–H7": 1.96, "C6–H7": 1.15, "C6–C8": 1.47, "C8–C9": 1.45, "C9–C11": 1.47, "C11–C13": 1.45, "C13–C15": 1.44, "C8–C17": 1.46, "C15–C17": 1.46, "Ru1–C19": 2.25, "C19–C21": 1.49, "C21–C23": 1.44, "C23–C25": 1.52, "C25–C28": 1.54, "Ru1–C31": 2.13, "C19–C31": 1.44, "C28–C31": 1.52}, "bader_charge_e": -0.83, "bader_charges_e": {"Ru1": 0.23, "C2": 0.03, "C6": -0.18, "C8": -0.07, "C9": -0.12, "C11": -0.12, "C13": -0.12, "C15": -0.12, "C17": -0.12, "C19": -0.13, "C21": -0.18, "C23": -0.12, "C25": 0.04, "C28": 0.05, "C31": -0.15}, "work_function_eV": {"clean": 5.2, "with_it": 4.02}, "d_band_centre_of_the_bonded_atoms_when_clean_eV": -1.38, "largest_move_of_a_slab_atom_Å": 0.16, "wavenumbers_cm-1": "66 81 83 101 112 129 140 175 190 192 205 227 257 269 273 282 318 363 364 396 418 434 466 495 508 516 526 538 552 621 681 704 726 749 754 788 809 816 823 843 855 873 884 886 923 928 950 958 963 985 1014 1033 1034 1092 1097 1106 1108 1115 1163 1166 1190 1255 1257 1260 1276 1308 1312 1312 1331 1334 1350 1358 1363 1390 1391 1405 1408 1418 1424 2402 2694 2778 2874 2889 2908 2944 2949 2968 2980 2995 3014 3016 3024 3036 3055 3088", "poses_and_their_eV_above_it_on_the_structures_mesh": [["Ru to 4 Ru; C to 1 Ru (×6); C to 2 Ru (×2)", 0.0], ["Ru to 5 Ru; C to 1 Ru (×6); C to 2 Ru (×3)", 0.13], ["Ru to 5 Ru; C to 1 Ru (×7); C to 2 Ru; C to 3 Ru; H to 1 Ru", 0.16], ["Ru to 5 Ru; C to 1 Ru (×5); C to 2 Ru (×3)", 0.19]], "structure_Å": "Ru1 0.00 0.00 1.62; C2 -2.69 -1.80 2.89; H3 -1.80 -2.44 2.95; H4 -3.09 -1.65 3.91; H5 -3.45 -2.38 2.33; C6 -2.35 -0.48 2.21; H7 -1.55 0.05 2.84; C8 -3.43 0.49 1.97; C9 -4.81 0.07 1.94; H10 -5.04 -0.91 2.35; C11 -5.88 1.07 2.05; H12 -6.79 0.74 2.57; C13 -5.55 2.47 2.12; H14 -6.27 3.14 2.59; C15 -4.18 2.90 2.03; H16 -3.91 3.84 2.52; C17 -3.11 1.91 1.91; H18 -2.15 2.19 2.35; C19 1.91 0.97 2.31; H20 2.71 0.22 2.31; C21 2.36 2.31 1.85; H22 3.48 2.40 1.84; C23 1.67 3.52 2.27; H24 2.31 4.36 2.55; C25 0.40 3.36 3.08; H26 -0.47 3.26 2.39; H27 0.22 4.28 3.66; C28 0.42 2.14 4.01; H29 -0.57 2.00 4.46; H30 1.11 2.35 4.86; C31 0.91 0.87 3.34; H32 1.03 0.02 4.03; Ru(s) 0.01 -2.17 -0.24; Ru(s) 1.76 -0.15 -0.24; Ru(s) -0.27 1.65 0.02; Ru(s) -2.04 -0.62 0.09; Ru(s) -4.68 -0.13 -0.23; Ru(s) -6.66 1.59 0.09; Ru(s) -4.92 3.69 0.10; Ru(s) -2.87 1.99 -0.25; Ru(s) 3.50 1.95 -0.27; Ru(s) 1.47 3.63 0.11"}, "notes_on_the_results": {"doubts": ["It has a ring that lies on the slab, and holds its Ru by only one carbon, so it's well on the way to splitting."]}, "run_times": ["a search for a fragment's poses with the learned potential PET-MAD (128 atoms): 2,632 s on 16 vCPUs (Intel Xeon).", "relaxations with a learned potential, and not DFT (128 atoms): 38 s on one shared H100.", "rev-vdW-DF2 relaxation of a slab, 5 runs (96 to 128 atoms): 107 to 1,488 s each on 16 vCPUs (AMD EPYC, Intel Xeon).", "rev-vdW-DF2 single point on a slab, with a search for lower electronic states, 3 runs (96 to 128 atoms): 45 to 859 s each on 16 vCPUs (AMD EPYC, Intel Xeon).", "r²SCAN+rVV10 single point on a slab, with a search for lower electronic states, 2 runs (96 to 128 atoms): 319 to 422 s each on 16 vCPUs (AMD EPYC, Intel Xeon).", "optB88-vdW single point on a slab, with a search for lower electronic states, 2 runs (96 to 128 atoms): 58 to 110 s each on 16 vCPUs (AMD EPYC).", "RPBE single point on a slab, with a search for lower electronic states, 2 runs (96 to 128 atoms): 39 to 167 s each on 16 vCPUs (AMD EPYC, Intel Xeon).", "rev-vdW-DF2 force constants of an adsorbate by finite differences in the DFT code, 6 runs (128 atoms): 880 to 3,935 s each on 16 vCPUs (AMD EPYC, Intel Xeon)."]}